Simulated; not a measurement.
{"formula": "Zr11VO24", "space_group": "Pmm2", "property": "band gap", "method": {"name": "HSE06, without phonons or spin–orbit coupling", "program": "dft", "known_error": "In our tests on seven magnetic oxides of Ti or V, HSE06's gap was 0.9 to 2.2 eV wider than the measured one."}, "notes": ["Whether the gap is direct is left open, since the calculated cell is nearly 6 copies of a smaller one, whose bands it folds together.", "Excitations within a partly filled d shell can absorb light far below this gap.", "The remaining notes are on the crystal's structure and ground state.", "r²SCAN+U can choose the wrong magnetic order, or give one to a crystal that really has none.", "A U can give moments to a compound with one d electron that really has none, as it does the metal SrVO₃, and VO₂, whose ions really pair."], "caution": "The crystal's structure or ground state is in some doubt; see the notes after the results.", "values": {"band_gap_eV": 3.09, "gap_type": null, "least_direct_gap_eV": null, "sizes_of_the_largest_moments_within_atomic_spheres_μB": {"V": 0.78}}, "structure": {"cell": {"a": 7.225, "b": 10.686, "c": 5.226}, "sites": [["Zr", "1a", 0, 0, 0], ["Zr", "2f", 0.2555, 0.5, 0.4642], ["Zr", "2g", 0, 0.3344, 0.9618], ["Zr", "2h", 0.5, 0.3257, 0.9707], ["Zr", "4i", 0.2472, 0.1671, 0.4772], ["V", "1c", 0.5, 0, 0.9427], ["O", "1b", 0, 0.5, 0.1656], ["O", "1b", 0, 0.5, 0.6552], ["O", "1d", 0.5, 0.5, 0.1536], ["O", "1d", 0.5, 0.5, 0.6616], ["O", "2e", 0.2094, 0, 0.3048], ["O", "2e", 0.2686, 0, 0.8044], ["O", "2g", 0, 0.1573, 0.6864], ["O", "2g", 0, 0.1771, 0.1804], ["O", "2h", 0.5, 0.1447, 0.1534], ["O", "2h", 0.5, 0.1729, 0.6595], ["O", "4i", 0.2469, 0.333, 0.7689], ["O", "4i", 0.267, 0.3306, 0.2686]], "relaxed_in": "r²SCAN+U (U = 1 eV on V)", "starting_structure": "a calculated one from the Alexandria database"}, "ground_state": {"method": "r²SCAN+U", "program": "dft", "energy_above_hull_meV_per_atom": 40, "band_gap_eV": 1.41, "magnetic_order": "ferromagnetic", "kind_of_order_is_decided_in_this_method": false}, "notes_on_the_results": {"notes": ["The remaining notes are on the crystal's structure and ground state.", "Another structure of this formula, one from the Materials Project in space group P1, lies 20 meV per atom below the crystal.", "The magnetic order is undecided, since the lowest states are too close to rank with confidence.", "The gap depends on the order: in r²SCAN+U and on the same k-points, another state, with opposed spins and no net moment, has a gap that is 0.10 eV wider."]}, "run_times": {"this_property": ["HSE06 single point with band energies (36 atoms, 16 k-points, bands at 6 k-points, spin-polarised): 2.2 min on 16 vCPUs (AMD EPYC)."]}}